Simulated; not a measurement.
{"formula": "PbCu3V2O8Cl2", "space_group": "Ibam", "property": "phonon spectrum", "method": {"name": "harmonic phonons by finite displacements in r²SCAN", "program": "The DFT code for the forces and phonopy 4.13 for the interpolation, with our own scripts for the force constants and sums", "known_error": "In our tests of r²SCAN on magnetic insulators, mostly with a U, the highest optical frequency at Γ, without any longitudinal shift, was typically 1% from the measured one and at worst 35% (17 crystals), and the entropy, which lacks the spins' part, up to 22% too low (4)."}, "notes": ["The force constants are from frozen waves at 5 distinct wavevectors, on a superlattice that is at least 17 Å across.", "The LO–TO splitting is from Born charges and ε∞ found by perturbation theory with PBEsol+U, on the crystal as relaxed in PBEsol+U, with a U of 7 eV on Cu and 2.4 eV on V, so the longitudinal modes and the highest frequency are less sure than the rest.", "The optical frequencies at Γ are without the shift of the longitudinal modes.", "The sums over the modes are given whether or not the crystal survives to each temperature, and leave out anharmonicity, thermal expansion and the spins' part.", "An instability between the calculated wavevectors could be missed, as could a weak one to a uniform strain.", "The Debye temperature is that of a Debye spectrum with the same mean frequency, and can lie far from the usual one, which rests on the sound waves.", "The dispersion's lines are in the reciprocal axes of the conventional cell, and run from Γ up to the wave that doubles the primitive cell. A point with * is interpolated, which is least sure for the lowest branches, and can make a real mode imaginary. At ζ = 0 the longitudinal modes have their shift for that direction. Only the lowest and the highest modes are listed, and … stands for the rest.", "Wavevectors q are in the reciprocal axes of the conventional cell.", "The vibrations are calculated without spin–orbit coupling, which can shift them with such heavy atoms.", "The remaining notes are on the crystal's structure and ground state.", "r²SCAN can choose the wrong magnetic order, or give one to a crystal that really has none."], "caution": "The crystal's structure or ground state is in some doubt; see the notes after the results.", "values": {"has_imaginary_modes": false, "highest_frequency_cm-1": 923, "optical_frequencies_at_gamma_cm-1": [37, 41, 44, 56, 64, 73, 85, 87, 91, 92, 99, 100, 111, 113, 114, 116, 116, 124, 125, 125, 126, 128, 136, 136, 139, 140, 144, 155, 159, 161, 172, 176, 183, 186, 193, 196, 203, 204, 218, 221, 226, 226, 236, 236, 249, 251, 252, 256, 268, 269, 294, 298, 308, 310, 321, 338, 353, 354, 356, 357, 359, 360, 384, 386, 393, 394, 400, 405, 414, 432, 435, 435, 448, 457, 463, 467, 484, 710, 715, 740, 767, 774, 816, 820, 820, 826, 826, 860, 863, 874, 877, 885, 889], "highest_longitudinal_frequency_at_gamma_cm-1": 923, "frequencies_at_zone_boundary_cm-1": {"q = (0, 0, 1)": [35, 41, 46, 57, 64, 70, 74, 82, 85, 88, 91, 99, 101, 106, 108, 109, 117, 119, 119, 120, 123, 125, 127, 131, 132, 133, 135, 138, 142, 147, 157, 160, 164, 165, 165, 168, 178, 196, 201, 204, 208, 212, 212, 229, 241, 242, 243, 248, 250, 254, 262, 263, 267, 282, 297, 302, 307, 315, 315, 342, 342, 348, 362, 365, 380, 390, 392, 396, 397, 401, 404, 420, 442, 444, 444, 448, 449, 454, 475, 493, 707, 720, 750, 758, 782, 794, 808, 819, 828, 845, 858, 864, 875, 885, 902, 918], "q = (1/2, 1/2, 0)": [35, 37, 42, 61, 63, 64, 69, 74, 79, 93, 94, 96, 99, 99, 105, 108, 117, 117, 118, 121, 125, 126, 131, 133, 134, 137, 142, 143, 143, 148, 152, 152, 153, 155, 164, 169, 170, 193, 193, 200, 202, 204, 227, 232, 235, 238, 241, 246, 253, 264, 274, 278, 283, 285, 299, 312, 316, 319, 323, 324, 339, 341, 348, 363, 378, 388, 392, 395, 398, 406, 411, 429, 430, 430, 447, 451, 452, 456, 469, 489, 709, 718, 752, 758, 776, 822, 822, 823, 841, 841, 860, 863, 872, 880, 888, 908], "q = (1/2, 0, 1/2)": [39, 39, 49, 49, 57, 57, 71, 71, 84, 84, 93, 93, 101, 101, 107, 107, 120, 120, 122, 122, 123, 123, 125, 125, 132, 132, 139, 139, 146, 146, 152, 152, 158, 158, 175, 175, 183, 183, 200, 200, 224, 224, 231, 231, 236, 236, 239, 239, 258, 258, 268, 268, 276, 276, 283, 283, 322, 322, 331, 331, 351, 351, 360, 360, 372, 372, 394, 394, 395, 395, 426, 426, 437, 437, 444, 444, 456, 456, 474, 474, 731, 731, 748, 748, 796, 796, 822, 822, 848, 848, 856, 856, 884, 884, 890, 890], "q = (0, 1/2, 1/2)": [41, 41, 49, 49, 63, 63, 70, 70, 86, 86, 98, 98, 103, 103, 106, 106, 109, 109, 125, 125, 128, 128, 132, 132, 139, 139, 140, 140, 144, 144, 153, 153, 154, 154, 165, 165, 175, 175, 206, 206, 212, 212, 227, 227, 233, 233, 246, 246, 257, 257, 264, 264, 288, 288, 297, 297, 320, 320, 331, 331, 345, 345, 359, 359, 369, 369, 389, 389, 405, 405, 424, 424, 435, 435, 445, 445, 457, 457, 476, 476, 734, 734, 745, 745, 791, 791, 819, 819, 850, 850, 860, 860, 875, 875, 901, 901]}, "dispersion_cm-1": {"(ζ, 0, 0)": {"ζ = 0": [0, 0, 0, 37, 41, 44, 56, 64, 73, 85, 91, 92, 99, 100, 102, 111, 113, "…", 863, 877, 885, 889, 902], "ζ = 1/2*": [35, 39, 42, 44, 64, 65, 75, 77, 81, 90, 92, 96, 97, 98, 105, "…", 863, 871, 885, 891, 905], "ζ = 1": [35, 41, 46, 57, 64, 70, 74, 82, 85, 88, 91, 99, 101, 106, 108, "…", 864, 875, 885, 902, 918]}, "(0, ζ, 0)": {"ζ = 0": [0, 0, 0, 37, 41, 44, 56, 64, 73, 87, 87, 91, 98, 99, 100, 111, 113, 114, "…", 863, 874, 877, 885, 923], "ζ = 1/2*": [30, 33, 41, 51, 54, 63, 64, 66, 82, 85, 90, 92, 96, 102, 105, "…", 865, 875, 880, 893, 921], "ζ = 1": [35, 41, 46, 57, 64, 70, 74, 82, 85, 88, 91, 99, 101, 106, 108, "…", 864, 875, 885, 902, 918]}, "(0, 0, ζ)": {"ζ = 0": [0, 0, 0, 37, 41, 49, 56, 64, 85, 87, 91, 92, 92, 99, 100, 111, 113, "…", 874, 877, 885, 888, 889], "ζ = 1/2*": [39, 40, 48, 48, 55, 58, 67, 77, 91, 92, 95, 97, 101, 103, 111, "…", 871, 871, 885, 897, 900], "ζ = 1": [35, 41, 46, 57, 64, 70, 74, 82, 85, 88, 91, 99, 101, 106, 108, "…", 864, 875, 885, 902, 918]}}, "density_of_states": {"bin_width_cm-1": 50, "percent_of_modes": [4, 10, 18, 9, 9, 7, 7, 7, 8, 4, 0, 0, 0, 0, 3, 2, 5, 6, 1]}, "mean_frequency_cm-1": 328, "mean_frequency_by_element_cm-1": {"Pb": 63, "Cu": 193, "V": 410, "O": 439, "Cl": 134}, "debye_temperature_of_the_mean_frequency_K": 628, "widest_gap_cm-1": 214, "branch_groups": [{"branches": 80, "range_cm-1": [0, 493], "kinetic_energy_percent": {"O": 45, "Cu": 22, "Cl": 15, "V": 11}}, {"branches": 4, "range_cm-1": [707, 767], "kinetic_energy_percent": {"O": 69, "V": 31}}, {"branches": 12, "range_cm-1": [774, 923], "kinetic_energy_percent": {"O": 80, "V": 19}}], "zero_point_energy_meV_per_atom": 60.9, "vibrational_free_energy_meV_per_atom": {"50 K": 60, "100 K": 58, "200 K": 45, "298 K": 24, "600 K": -78, "1000 K": -269}, "vibrational_entropy_J_per_K_mol_atoms": {"50 K": 2.6, "100 K": 7.7, "200 K": 17.1, "298 K": 24.4, "600 K": 39.5, "1000 K": 51.7}, "isochoric_heat_capacity_J_per_K_mol_atoms": {"50 K": 4.8, "100 K": 10.4, "200 K": 16.6, "298 K": 19.7, "600 K": 23.2, "1000 K": 24.2}, "isochoric_specific_heat_at_298_K_J_per_g_K": 0.451, "mean_on_site_force_constant_N_per_m": {"Pb": 66, "Cu": 186, "V": 733, "O": 241, "Cl": 42}, "rms_displacement_along_one_axis_at_298_K_Å": {"Pb": 0.12, "Cu": 0.093, "V": 0.073, "O": 0.098, "Cl": 0.125}, "rms_displacement_along_one_axis_at_0_K_Å": {"Pb": 0.039, "Cu": 0.044, "V": 0.038, "O": 0.06, "Cl": 0.062}, "rms_displacement_by_axis_at_298_K_Å": {"Pb": {"a": 0.139, "b": 0.093, "c": 0.123}, "Cu": {"a": 0.091, "b": 0.108, "c": 0.077}, "V": {"a": 0.075, "b": 0.077, "c": 0.066}, "O": {"a": 0.096, "b": 0.104, "c": 0.093}, "Cl": {"a": 0.129, "b": 0.121, "c": 0.127}}}, "structure": {"cell": {"a": 8.927, "b": 11.133, "c": 9.29}, "sites": [["Pb", "4a", 0, 0, 0.25], ["Cu", "4d", 0.5, 0, 0], ["Cu", "8j", 0.2495, 0.3294, 0], ["V", "8g", 0, 0.2955, 0.25], ["O", "16k", 0.098, 0.3897, 0.1343], ["O", "16k", 0.1145, 0.2023, 0.3433], ["Cl", "8j", 0.1875, 0.0842, 0]], "relaxed_in": "r²SCAN", "starting_structure": "a measured one from the Crystallography Open Database"}, "ground_state": {"method": "r²SCAN", "program": "dft", "energy_above_hull_meV_per_atom": 0, "magnetic_order": "antiferromagnetic"}, "notes_on_the_results": {"notes": ["The zone's boundary is listed only where a wave doubles the cell. The softest mode there has 96% of its kinetic energy on Pb, and moves the atoms mostly along c. Pb moves furthest.", "The forces are those of its calculated antiferromagnetic order at 0 K.", "The remaining notes are on the crystal's structure and ground state.", "Learned potentials relaxed some other structures of this formula and put them higher, and DFT didn't calculate them, so one may still be lower.", "Without a U, the gap in r²SCAN of a compound with moments on an open d shell can be several times too narrow."]}, "run_times": {"this_property": ["r²SCAN single point, 46 runs (64 atoms, 64 k-points, spin-polarised): 1.7 to 10 min each on 16 vCPUs, summing to 3.5 h.", "r²SCAN single point, 76 runs (128 atoms, 32 k-points, spin-polarised): 3.8 to 29 min each on 32 vCPUs, summing to 10 h.", "PBEsol+U single point, 3 runs (64 atoms, spin-polarised): from 24 s (18 k-points) to 38 s (54 k-points) on 16 vCPUs (AMD EPYC), summing to 94 s.", "PBEsol+U search for the lowest filling of the orbitals (64 atoms, 4 k-points, spin-polarised, light settings): 3.7 min on 4 vCPUs (Intel Xeon).", "PBEsol+U relaxation (64 atoms, 18 k-points, spin-polarised, 7 steps): 44 s on 16 vCPUs (AMD EPYC).", "PBEsol+U single point with band energies, 2 runs (64 atoms, 54 k-points, spin-polarised): 35 s (bands at 8 k-points) and 1.9 min (bands at 48 k-points) on 16 vCPUs (AMD EPYC).", "PBEsol+U DFPT permittivity and Born charges with their ground state (64 atoms, 36 k-points, further k-points of its own for the field's response, spin-polarised): 5.7 min on 16 vCPUs (AMD EPYC).", "phonopy, phonon spectrum and thermal properties from given force constants (32 atoms): 16 s on 4 vCPUs (Intel Xeon).", "phonopy, phonon density of states from given force constants (32 atoms): 3 s on 4 vCPUs (Intel Xeon).", "phonopy, phonon dispersion from given force constants (32 atoms): 2 s on 4 vCPUs (Intel Xeon).", "Together these used 384 vCPU-hours."]}}